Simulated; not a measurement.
{"formula": "Dy2Ti2O7", "space_group": "Fd-3m", "property": "electric field gradients and quadrupole couplings", "method": {"name": "r²SCAN", "program": "our DFT code", "known_error": "In our tests on 74 crystals, 83 quadrupole couplings of various elements lay typically 10% from the measured ones, and within 25% four times in five, though small ones can be far off."}, "notes": ["The gradients are for atoms at rest. Vzz is the tensor's principal value of largest size. A coupling is the size of eQVzz/h, for the isotope's tabulated quadrupole moment Q (Stone, IAEA, INDC(NDS)-0833, 2021). A site's number counts its element's sites in the structure's order.", "Any hyperfine field from the 4f moments of Dy is left out.", "The remaining notes are on the crystal's structure and ground state.", "A real form can lie above another if it is made at high pressure or temperature. DFT can also misrank two forms, as r²SCAN puts rutile above anatase, and hcp Co above bcc.", "Dy is calculated as trivalent, with its 4f electrons held in the core, so their moment and levels are left out. Its PAW file is pslibrary's, regenerated with an added f projector that was set by agreement with VASP.", "The gap in r²SCAN is usually too narrow, but the 4f levels that are left out, above all Pr's and Tb's, can really lie inside a wide gap, and make the real one narrower still."], "caution": "Some of these results are doubtful; see the notes after them.", "values": {"sites": {"Dy": {"Vzz_1e21_V_per_m2": null}, "Ti": {"Vzz_1e21_V_per_m2": 4.46, "asymmetry": 0.0, "Vzz_axis": "along ⟨111⟩", "isotope": "49Ti", "quadrupole_coupling_size_MHz": 26.7, "highest_NQR_line_MHz": 5.71}, "O1": {"Vzz_1e21_V_per_m2": 0.0}, "O2": {"Vzz_1e21_V_per_m2": 1.12, "asymmetry": 0.94, "isotope": "17O", "quadrupole_coupling_size_MHz": 0.691, "highest_NQR_line_MHz": 0.184}}}, "structure": {"origin_choice": 2, "cell": {"a": 10.085}, "sites": [["Dy", "16c", 0, 0, 0], ["Ti", "16d", 0.5, 0.5, 0.5], ["O", "8a", 0.125, 0.125, 0.125], ["O", "48f", 0.4199, 0.125, 0.125]], "relaxed_in": "r²SCAN", "starting_structure": "a calculated one from the Materials Project"}, "ground_state": {"method": "r²SCAN", "program": "our DFT code", "energy_above_hull_meV_per_atom": 14, "magnetic_order_without_4f_moments": "none"}, "notes_on_the_results": {"notes": ["In 10²¹ V/m², Vzz comes out as −28.6 (asymmetry 0.00) at Dy. That isn't given as a value, since the 4f electrons are frozen as a round shell, which leaves out their own gradient.", "Among the atoms of Ti, Vzz lies along 4 different directions.", "Where the asymmetry is near 1, Vzz's sign and axis say little.", "The remaining notes are on the crystal's structure and ground state.", "The crystal lies 14 meV per atom above another structure of this formula, one from the Materials Project in space group P2_1."]}, "run_times": {"this_property": ["Our DFT code, r²SCAN single point with electric field gradients (22 atoms, 6×6×6 k-mesh): 16 s on 4 vCPUs (AMD EPYC)."]}}